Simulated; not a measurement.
{"formula": "YPu2Br6", "space_group": "C2/m", "property": "band gap", "method": {"name": "HSE06, without phonons or spin–orbit coupling", "program": "dft", "known_error": "In our tests HSE06 left no gap in two magnets that are measured to have one of about 1 eV or more."}, "notes": ["The calculation keeps the crystal's symmetry, so it could miss a gap that needs orbitals or charges to order, or atoms to pair.", "The remaining notes are on the crystal's structure and ground state.", "A partly filled 5f shell has several states in r²SCAN, and a calculation can end in one that is up to 0.1 eV per atom above the lowest, with another gap and another ranking of the magnetic orders. In our tests, r²SCAN's volumes for metals with moments on plutonium ran from 6% too small to 10% too large.", "The ground state's moments on plutonium are the spins alone, without the orbital moments that spin–orbit coupling brings. The real moments on plutonium, and their order, may be quite different, and in many such metals they vanish.", "DFT can miss strong correlation in the 5f bands of plutonium, so the real states at the Fermi level may be quite different.", "Without a U, r²SCAN+rVV10 can turn an insulating oxide or halide with moments into a metal.", "r²SCAN+rVV10 can give a metal moments that are too large, or that the real one lacks, and can choose the wrong order."], "caution": "The crystal's structure or ground state is in some doubt; see the notes after the results.", "structure": {"cell": {"a": 15.566, "b": 3.847, "c": 9.714, "beta": 106.64}, "sites": [["Y", "2a", 0, 0, 0], ["Pu", "4i", 0.3202, 0, 0.6407], ["Br", "4i", 0.0231, 0, 0.2984], ["Br", "4i", 0.3207, 0, 0.337], ["Br", "4i", 0.3604, 0, 0.9706]], "relaxed_in": "r²SCAN+rVV10", "starting_structure": "a calculated one from the Alexandria database"}, "values": {"band_gap_eV": 0.0}, "ground_state": {"method": "r²SCAN+rVV10", "program": "dft", "energy_above_hull_meV_per_atom": 43, "band_gap_eV": 0.0, "band_gap_with_spin_orbit_eV": 0.0, "magnetic_order": "ferromagnetic", "kind_of_order_is_decided_in_this_method": false}, "notes_on_the_results": {"notes": ["Neither spin has a gap at the Fermi level in HSE06.", "The remaining notes are on the crystal's structure and ground state.", "The magnetic order is undecided, since the lowest states are too close to rank with confidence.", "Spin–orbit coupling takes the ground state's density of states at the Fermi level from 0.53 to 0.82 per eV per atom. So large a change may come from a sharp peak, and is then unreliable."]}, "run_times": {"this_property": ["HSE06 single point with band energies, 2 runs (9 atoms, 60 k-points, bands at 14 k-points, spin-polarised): 19 to 32 min each on 16 vCPUs (Intel Xeon).", "PBEsol+U single point, 3 runs (9 atoms, 10 k-points, spin-polarised): 11 to 75 s each on 4 vCPUs (Intel Xeon), summing to 99 s.", "PBEsol+U search for the lowest filling of the orbitals (9 atoms, 10 k-points, spin-polarised, light settings): 45 s on 4 vCPUs (Intel Xeon).", "Together these used 14 vCPU-hours."]}}